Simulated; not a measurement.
{"formula": "K2Na2HgSb2", "space_group": "R-3m", "property": "electric field gradients and quadrupole couplings", "method": {"name": "r²SCAN+rVV10", "program": "dft", "known_error": "These runs use's own PAW data, which differ from the ground state's."}, "notes": ["The gradients are for atoms at rest. Vzz is the tensor's principal value of largest size. A coupling is the size of eQVzz/h, for the isotope's tabulated quadrupole moment Q (Stone, IAEA, INDC(NDS)-0833, 2021).", "Spin–orbit coupling is left out, which can move the gradients at and beside Hg and Sb. In our tests it moved some heavy elements' by next to nothing, and Bi's in Bi₂Se₃ by over half.", "We haven't compared a gradient at Hg with measurement, so the known error doesn't cover it.", "The remaining notes are on the crystal's structure and ground state.", "Without spin–orbit coupling, a narrow gap in r²SCAN+rVV10 of a compound of Sb, Te, Hg or Tl can be too wide as well as too narrow.", "With spin–orbit coupling a gap in r²SCAN+rVV10 is usually too narrow, so it needn't be nearer the real one than the gap without."], "structure": {"cell": {"a": 5.597, "c": 30.179}, "sites": [["K", "6c", 0, 0, 0.2054], ["Na", "6c", 0, 0, 0.3936], ["Hg", "3a", 0, 0, 0], ["Sb", "6c", 0, 0, 0.0876]], "relaxed_in": "r²SCAN+rVV10", "starting_structure": "a calculated one from the Open Quantum Materials Database"}, "values": {"sites": {"K": {"Vzz_1e21_V_per_m2": 0.83, "asymmetry": 0.0, "isotope": "39K", "quadrupole_coupling_size_MHz": 1.2, "highest_NQR_line_MHz": 0.602}, "Na": {"Vzz_1e21_V_per_m2": 1.33, "asymmetry": 0.0, "isotope": "23Na", "quadrupole_coupling_size_MHz": 3.35, "highest_NQR_line_MHz": 1.67}, "Hg": {"Vzz_1e21_V_per_m2": -65.4, "asymmetry": 0.0, "Vzz_axis": "along c (towards a neighbouring Sb)", "isotope": "201Hg", "quadrupole_coupling_size_MHz": 612, "highest_NQR_line_MHz": 306}, "Sb": {"Vzz_1e21_V_per_m2": 23.2, "asymmetry": 0.0, "isotope": "121Sb", "quadrupole_coupling_size_MHz": 305, "highest_NQR_line_MHz": 91.5}}}, "ground_state": {"method": "r²SCAN+rVV10", "program": "dft", "energy_above_hull_meV_per_atom": 66, "magnetic_order": "none"}, "run_times": {"this_property": ["r²SCAN+rVV10 single point with electric field gradients (7 atoms, 196 k-points): 13 s on 4 vCPUs (Intel Xeon)."]}}